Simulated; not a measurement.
{"formula": "Ba6Ge2ON", "space_group": "P2_1/c", "property": "band gap", "method": {"name": "HSE06, without phonons or spin–orbit coupling", "program": "dft", "known_error": "In our tests HSE06 closed several narrow gaps, of up to 0.3 eV, and an optical one of 0.75 eV. A zero can also be false where the real crystal has a lower symmetry."}, "notes": ["The calculation keeps the crystal's symmetry, so it could miss a gap that needs orbitals or charges to order, or atoms to pair."], "structure": {"cell": {"a": 7.566, "b": 7.61, "c": 13.128, "beta": 125.16}, "sites": [["Ba", "4e", 0.1854, 0.219, 0.465], ["Ba", "4e", 0.2488, 0.7212, 0.4658], ["Ba", "4e", 0.3183, 0.0103, 0.2517], ["Ge", "4e", 0.2433, 0.0272, 0.7499], ["O", "2a", 0, 0, 0], ["N", "2d", 0.5, 0, 0.5]], "relaxed_in": "r²SCAN+rVV10", "starting_structure": "a calculated one from the Alexandria database"}, "values": {"band_gap_eV": 0.0}, "ground_state": {"method": "r²SCAN+rVV10", "program": "dft", "energy_above_hull_meV_per_atom": 25, "band_gap_eV": 0.0, "magnetic_order": "none"}, "run_times": {"this_property": ["HSE06 single point with band energies (20 atoms, 24 k-points, bands at 8 k-points): 36 s on 32 vCPUs (AMD EPYC)."]}}